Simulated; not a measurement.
{"material": "amorphous SiO₂/largely crystalline HfO₂ with an oxide layer of 75% Ca and 25% Sr", "family": "dipole layers between amorphous silica and largely crystalline hafnia", "design": {"dopant": "Sr", "codopant": "Ca", "share": 75}, "added_cations_1e14_per_cm2": {"Ca": 5.44, "Sr": 1.81}, "method": "Learned potentials made this structure. NEP89 quenched the two films, and PET-MAD relaxed them, and then, with every mass set to 25 u, melted the middle of the stack at 5000 K, held it at 3200 K for 4.5 ps, cooled it to 1400 K in 9 ps and then to 100 K, and relaxed it. r²SCAN at 500 eV (PAW, Γ point, dipole correction) then relaxed it for up to 12 steps, towards 0.12 eV/Å. Atoms tagged 0 stayed where the potentials put them, and those tagged 2 moved as one body. The undoped stacks' and crystalline oxides' values were calculated beforehand in the DFT code, with the same PAW files. A threshold shift is the vacuum step of a blank, which is the same stack with a layer of HfO₂, less this stack's.", "check_against_measurements": "This method missed its check: for six elements, differences between mean shifts were 0.32 V off, where 0.25 was allowed and predicting no change gives 0.44. That supports a large change's direction, and not its size. The other quantities are unchecked. No measured shift was compared for Ca. Measured with Sr alone, in other stacks: the most negative of five caps of unknown dose (Kirsch et al., Applied Physics Letters, 2008), whose shifts were 0.25 to 0.6 V in size (Sivasubramani et al., VLSI Symposium 2007).", "limits": "There is no silicon channel, gate metal or fixed charge, and the layer was put at the interface by hand. The potentials have no explicit long-range electrostatics. PET-MAD's energies favour large dipoles more than r²SCAN's do, so it probably exaggerates differences between layers. The slab's free faces can set its gap. The melt's height is fixed by an assumed volume for each oxide, which the added thickness mostly repeats.", "note": "This is one small glass. Its step scatters from glass to glass by 0.6 to 1.2 V, depending on the layer, so only the mean of many is a prediction. A state's shares are as the DFT code divides it among the atoms, and another division would give other shares.", "zero_of_the_shifts": "The blank only adds HfO₂ to HfO₂, which should shift nothing, yet its vacuum step lies 0.26 ± 0.05 V from that of the stack with no layer, for an unknown cause. So the zero of these shifts is unsure by about that much, and those from the blank were mostly more negative than the measured ones.", "threshold_shift_of_all_cells_V": {"mean": -0.994, "standard_error": 0.088, "cells": 128, "mean_from_the_stack_with_no_layer": -0.729}, "r2SCAN": {"vacuum_step_hafnia_less_silica_eV": 0.015, "slab_gap_eV": 4.028, "highest_filled_state_shares": {"O": 0.91, "Si": 0.0, "Hf": 0.01, "Ca": 0.02, "Sr": 0.05}, "lowest_empty_state_shares": {"O": 0.68, "Si": 0.25, "Hf": 0.01, "Ca": 0.02, "Sr": 0.02}, "threshold_shift_V": -1.411, "largest_force_left_eV_per_angstrom": 0.102, "dopants": {"Ca": {"effective_coordination_number": 5.04, "oxygen_bond_angstrom": 2.333, "share_of_its_oxygens_on_Si": 0.31, "share_of_its_oxygens_on_Hf": 0.73}, "Sr": {"effective_coordination_number": 3.9, "oxygen_bond_angstrom": 2.416, "share_of_its_oxygens_on_Si": 0.5, "share_of_its_oxygens_on_Hf": 0.33}}, "Si_O_Si_bridges": 44, "oxygens_on_one_Si": 8, "O_O_bonds": 0}, "structure_from_the_learned_potentials": {"cell_angstrom": [10.5, 10.5, 29.0], "elements": "O O Si O Si O O O O O Si Si O O O O O O O Si O O Si O O O O O Si O O O O Si O Si O Si O O Si O O O Si O O O Si O Si Si Si Si Si O O O O O O O O O Si Si Si Si O Si O Si O O O Hf O O O O O O O Hf Hf O O O O O Hf Hf O O O O O O Hf Hf O O Hf O Hf O O Hf Hf O Hf Hf O O Hf O Hf O O Hf O O O O O O Hf O Hf O O Hf O O O Hf O Hf Hf O O Hf Hf O Ca Ca O O O Sr O Ca Ca Ca Ca O O Sr O O", "tags": "1110110010000111110001001100101010111010100110110100000000110000011111112122121211122221112122111121111112211221122212222121222211221112112221121111111111111111", "positions_angstrom": [[1.117, 3.515, 11.742], [10.314, 3.916, 9.526], [2.22, 0.534, 9.642], [2.556, 7.418, 8.879], [0.139, 2.763, 10.624], [7.619, 8.061, 15.681], [2.048, 0.667, 8.052], [3.734, 3.728, 6.118], [1.64, 9.544, 10.059], [0.396, 8.59, 7.834], [4.088, 7.032, 8.528], [5.14, 9.681, 6.999], [4.251, 5.845, 7.441], [1.415, 10.359, 13.884], [5.082, 10.266, 12.108], [1.562, 8.151, 18.498], [0.134, 7.392, 10.08], [1.051, 6.045, 12.102], [7.866, 5.01, 7.729], [4.957, 4.532, 6.803], [5.914, 10.472, 8.201], [8.195, 0.031, 9.574], [1.022, 4.642, 8.692], [4.654, 8.32, 7.738], [6.372, 1.565, 10.655], [6.434, 8.827, 10.389], [7.579, 8.41, 8.03], [7.849, 2.363, 8.468], [8.275, 4.056, 14.493], [9.134, 9.117, 5.957], [7.544, 2.9, 15.33], [1.551, 3.405, 7.78], [7.337, 4.17, 10.147], [1.189, 8.236, 9.182], [7.034, 8.714, 13.064], [10.21, 6.847, 11.553], [4.736, 7.684, 12.153], [7.139, 3.821, 8.548], [3.509, 5.298, 11.932], [9.204, 5.132, 5.586], [1.995, 4.897, 11.457], [6.347, 9.361, 5.924], [3.873, 10.435, 6.326], [2.09, 5.038, 9.826], [5.873, 8.881, 11.938], [7.524, 7.031, 5.843], [6.199, 5.555, 11.949], [1.071, 1.482, 10.301], [2.306, 0.413, 6.468], [3.728, 0.819, 10.118], [7.704, 5.474, 6.181], [7.001, 9.549, 9.024], [0.225, 5.644, 5.974], [2.143, 3.384, 6.238], [7.676, 8.526, 6.404], [5.615, 3.677, 8.019], [6.231, 4.824, 5.774], [2.024, 1.841, 5.735], [4.812, 6.477, 9.86], [9.166, 2.041, 10.896], [0.423, 7.21, 5.518], [0.58, 5.734, 7.568], [1.295, 9.807, 5.802], [1.266, 4.502, 5.409], [0.193, 8.676, 6.242], [4.805, 6.195, 11.461], [7.633, 4.853, 11.606], [7.843, 1.591, 9.934], [8.862, 5.94, 11.453], [7.483, 9.295, 14.593], [4.236, 2.23, 12.315], [4.856, 1.199, 11.318], [9.108, 6.995, 21.756], [2.108, 3.039, 17.778], [7.358, 9.747, 23.53], [5.611, 8.458, 23.15], [3.948, 8.553, 19.515], [2.112, 4.475, 21.566], [1.57, 5.402, 17.446], [3.862, 2.065, 23.589], [0.391, 1.993, 16.237], [7.279, 8.32, 19.473], [9.86, 4.421, 14.84], [9.114, 3.216, 23.154], [0.36, 0.631, 22.056], [5.616, 4.466, 21.57], [0.364, 2.065, 23.583], [3.877, 1.255, 16.087], [9.245, 8.334, 18.001], [7.334, 5.232, 19.905], [9.109, 8.459, 23.148], [8.94, 9.744, 19.415], [3.855, 9.749, 23.524], [7.359, 7.307, 23.577], [3.9, 0.553, 19.933], [3.542, 8.527, 15.828], [5.802, 5.864, 17.692], [9.314, 0.405, 17.802], [7.36, 5.876, 22.05], [4.792, 9.972, 16.221], [7.359, 0.404, 19.908], [3.788, 5.734, 19.751], [7.35, 7.319, 17.659], [2.09, 0.507, 18.043], [2.275, 9.676, 19.509], [3.857, 7.309, 23.576], [3.86, 4.504, 23.522], [2.073, 4.403, 19.369], [0.302, 1.766, 18.303], [0.356, 9.75, 23.521], [3.858, 5.878, 22.05], [1.047, 3.864, 16.003], [2.475, 3.8, 14.812], [7.364, 2.063, 23.591], [3.861, 0.631, 22.062], [0.362, 4.506, 23.518], [3.839, 1.827, 18.174], [5.614, 9.717, 21.572], [2.111, 6.997, 21.752], [5.614, 3.213, 23.157], [2.113, 1.745, 21.768], [0.304, 0.209, 19.922], [5.61, 6.991, 21.76], [0.475, 3.2, 19.77], [2.108, 9.721, 21.566], [9.112, 4.47, 21.567], [2.113, 3.217, 23.152], [5.613, 1.742, 21.775], [5.642, 9.603, 19.42], [5.46, 0.487, 17.928], [9.111, 1.745, 21.77], [7.362, 0.628, 22.063], [0.36, 5.785, 19.828], [9.039, 2.998, 18.226], [6.319, 10.306, 15.046], [2.109, 8.461, 23.146], [5.557, 3.165, 17.844], [5.437, 4.576, 19.327], [0.359, 5.88, 22.044], [7.365, 4.503, 23.525], [9.104, 9.72, 21.57], [9.214, 4.549, 19.398], [0.235, 6.978, 17.656], [0.36, 7.31, 23.572], [3.737, 7.179, 17.78], [0.165, 10.178, 15.846], [8.1, 3.864, 12.804], [7.432, 5.412, 14.802], [5.695, 8.565, 17.524], [10.115, 10.321, 12.387], [0.422, 7.56, 15.773], [9.189, 6.81, 14.553], [2.873, 1.704, 14.064], [7.466, 1.729, 17.248], [5.778, 4.317, 15.885], [3.793, 3.252, 19.653], [10.061, 7.959, 12.668], [2.146, 8.063, 13.991], [8.959, 5.828, 17.762], [8.909, 9.995, 14.432]]}, "structure_after_r2SCAN": {"cell_angstrom": [10.5, 10.5, 29.0], "elements": "O O Si O Si O O O O O Si Si O O O O O O O Si O O Si O O O O O Si O O O O Si O Si O Si O O Si O O O Si O O O Si O Si Si Si Si Si O O O O O O O O O Si Si Si Si O Si O Si O O O Hf O O O O O O O Hf Hf O O O O O Hf Hf O O O O O O Hf Hf O O Hf O Hf O O Hf Hf O Hf Hf O O Hf O Hf O O Hf O O O O O O Hf O Hf O O Hf O O O Hf O Hf Hf O O Hf Hf O Ca Ca O O O Sr O Ca Ca Ca Ca O O Sr O O", "tags": "1110110010000111110001001100101010111010100110110100000000110000011111112122121211122221112122111121111112211221122212222121222211221112112221121111111111111111", "positions_angstrom": [[1.051, 3.502, 11.734], [10.271, 3.934, 9.483], [2.153, 0.562, 9.641], [2.556, 7.418, 8.879], [0.07, 2.795, 10.595], [7.337, 8.552, 15.532], [2.048, 0.667, 8.052], [3.734, 3.728, 6.118], [1.634, 9.55, 10.056], [0.396, 8.59, 7.834], [4.088, 7.032, 8.528], [5.14, 9.681, 6.999], [4.251, 5.845, 7.441], [1.148, 10.78, 13.521], [4.915, 10.346, 11.992], [1.213, 8.901, 18.014], [0.107, 7.38, 9.996], [0.839, 6.053, 12.059], [7.866, 5.01, 7.729], [4.957, 4.532, 6.803], [5.914, 10.472, 8.201], [8.169, 0.046, 9.609], [1.022, 4.642, 8.692], [4.654, 8.32, 7.738], [6.31, 1.599, 10.617], [6.364, 8.847, 10.345], [7.579, 8.41, 8.03], [7.849, 2.363, 8.468], [8.06, 4.51, 14.288], [9.134, 9.117, 5.957], [7.278, 3.44, 15.165], [1.551, 3.405, 7.78], [7.276, 4.202, 10.11], [1.189, 8.236, 9.182], [6.944, 8.957, 12.954], [10.08, 6.917, 11.458], [4.672, 7.769, 12.109], [7.139, 3.821, 8.548], [3.392, 5.451, 11.928], [9.204, 5.132, 5.586], [1.888, 4.945, 11.534], [6.347, 9.361, 5.924], [3.873, 10.435, 6.326], [2.029, 5.034, 9.877], [5.756, 8.99, 11.863], [7.524, 7.031, 5.843], [6.068, 5.568, 11.878], [0.951, 1.488, 10.232], [2.306, 0.413, 6.468], [3.648, 0.932, 10.064], [7.704, 5.474, 6.181], [7.001, 9.549, 9.024], [0.225, 5.644, 5.974], [2.143, 3.384, 6.238], [7.676, 8.526, 6.404], [5.615, 3.677, 8.019], [6.231, 4.824, 5.774], [2.024, 1.841, 5.735], [4.805, 6.502, 9.845], [9.082, 2.114, 10.877], [0.423, 7.21, 5.518], [0.58, 5.734, 7.568], [1.295, 9.807, 5.802], [1.266, 4.502, 5.409], [0.193, 8.676, 6.242], [4.709, 6.273, 11.444], [7.532, 4.986, 11.509], [7.786, 1.614, 9.932], [8.672, 6.136, 11.268], [7.275, 9.744, 14.424], [4.163, 2.401, 12.188], [4.767, 1.309, 11.257], [8.716, 7.802, 21.273], [1.781, 3.725, 17.322], [6.967, 10.555, 23.047], [5.219, 9.266, 22.667], [3.55, 9.292, 19.088], [1.721, 5.282, 21.084], [1.347, 6.11, 16.996], [3.471, 2.872, 23.106], [0.1, 2.666, 15.768], [6.883, 9.058, 19.178], [9.59, 5.042, 14.624], [8.723, 4.023, 22.671], [-0.032, 1.438, 21.573], [5.225, 5.274, 21.087], [-0.028, 2.872, 23.1], [3.564, 1.882, 15.62], [8.906, 8.89, 17.815], [6.963, 6.128, 19.353], [8.717, 9.267, 22.666], [8.566, 10.464, 18.99], [3.464, 10.556, 23.041], [6.968, 8.114, 23.094], [3.489, 1.309, 19.453], [3.268, 9.148, 15.414], [5.376, 6.498, 17.239], [8.988, 1.026, 17.321], [6.968, 6.683, 21.567], [4.5, 10.602, 15.788], [6.98, 1.175, 19.393], [3.42, 6.468, 19.3], [6.982, 7.885, 17.491], [1.696, 1.188, 17.527], [1.888, 10.42, 19.042], [3.466, 8.116, 23.093], [3.468, 5.312, 23.039], [1.732, 5.122, 18.909], [-0.093, 2.463, 17.827], [-0.036, 10.557, 23.038], [3.467, 6.685, 21.567], [0.839, 4.51, 15.569], [2.136, 4.416, 14.212], [6.973, 2.87, 23.108], [3.469, 1.438, 21.579], [-0.03, 5.313, 23.035], [3.476, 2.513, 17.708], [5.222, 10.525, 21.089], [1.719, 7.805, 21.269], [5.223, 4.02, 22.674], [1.721, 2.552, 21.285], [-0.073, 0.986, 19.453], [5.218, 7.798, 21.277], [0.115, 3.948, 19.258], [1.716, 10.528, 21.083], [8.721, 5.277, 21.084], [1.722, 4.024, 22.669], [5.222, 2.549, 21.292], [5.258, 10.303, 18.992], [5.06, 1.144, 17.48], [8.719, 2.553, 21.287], [6.97, 1.435, 21.58], [-0.01, 6.523, 19.329], [8.609, 3.618, 17.891], [6.105, 10.801, 14.688], [1.718, 9.268, 22.663], [5.186, 3.817, 17.442], [5.041, 5.28, 18.879], [-0.032, 6.687, 21.562], [6.973, 5.311, 23.042], [8.713, 10.528, 21.087], [8.848, 5.243, 18.934], [-0.086, 7.624, 17.309], [-0.031, 8.117, 23.089], [3.377, 7.879, 17.368], [0.018, 10.74, 15.546], [8.076, 4.032, 12.675], [7.155, 5.855, 14.356], [5.379, 9.211, 17.162], [9.808, 10.46, 12.141], [0.118, 8.198, 15.439], [8.846, 7.312, 14.37], [2.452, 2.185, 13.672], [7.052, 2.305, 17.034], [5.476, 4.894, 15.464], [3.415, 3.972, 19.201], [9.956, 8.119, 12.475], [1.852, 8.494, 13.698], [8.644, 6.43, 17.257], [8.709, 10.392, 14.211]]}, "run_times": ["melt and quench of 2 cells with the learned potential PET-MAD, 64 runs (160 atoms): 1,913 to 5,039 s each on 4 vCPUs (AMD EPYC, Intel Xeon).", "r²SCAN relaxation, 128 runs (160 atoms): 140 to 830 s each on 16 vCPUs (AMD EPYC, Intel Xeon).", "HSE06 single point, 4 runs (160 atoms): 437 to 638 s each on 16 vCPUs (AMD EPYC)."]}